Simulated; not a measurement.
{"series": "Guests making the same hops into vacancies of amorphous Ru₇₀Ta₃₀, in which only the guest changes", "guest": "V", "host": "amorphous Ru₇₀Ta₃₀", "what": "One V atom on a site of Ru, hopping into a vacancy of that site's element beside it. A real glass needn't diffuse by vacancies, which can close up, above all when it's warm.", "method": "Plane-wave PAW DFT in our DFT code, in neutral cells at the host's own lattice, with a Gaussian smearing of 0.1 eV and no vibrational terms. r²SCAN relaxed the atoms to about 0.025 eV/Å, and ran climbing-image elastic bands to 0.06, at the one k-point (¼, ¼, ¼) and without the program's default test that a top has only one unstable direction. Its energies are single points with a search for lower electronic states, on a shifted 2×2×2 mesh, with a smooth cutoff centred on 510 eV, and are extrapolated to no smearing. PBEsol and RPBE have the same structures, scaled to the host's volume in that functional, with no relaxation or search of their own, so a very low barrier can come out negative. They start from r²SCAN's state, or for a foreign guest from V to Ni afresh, with a moment on it.", "search": "The learned potential PET-MAD-S 1.6 tried 24 random vacancies, each with up to three of its nearest like atoms. 16 stayed open at both ends of a hop with a barrier, and each took its easiest such hop. r²SCAN ran 12 of them for the host's own atom, and these are among those that it confirmed. So they aren't a fair sample of all its sites, and probably favour that atom over a guest. A guest starts from that atom's band. The potential also relaxed three bowed paths for it, and r²SCAN ran the lowest that went another way, if that was about as low. Other neighbours' hops, and the vacancy's way back round the guest, weren't tried.", "definitions": "The substitution energy is that of exchanging a host atom for the guest, with both elements as reservoirs. It and the binding count from any lower state to which the host relaxed once its atom was put back (host_settled_by_eV). A vacancy's formation energy is against its own element too. The binding is positive where the guest makes the vacancy cheaper to form. The barrier is the path's top over its start. The activation over the host's own atom is the guest's barrier, less that atom's on the same hop and less the binding. An element's reference is its crystal, relaxed in each functional: body-centred cubic V; hexagonal close-packed Ru. A rate is (kT/h) exp(−barrier/kT), with that prefactor assumed, for a guest that is already at the start. It ignores the hop back, and so is no rate of diffusion. Neighbours lie within 0.45 Å of the sum of the two covalent radii. Charges and volumes are Bader's, and are null where the program warned of unstable basins at or beside the guest, and for Be, whose charges proved erratic. Moments are Hirshfeld's, and in a host that is otherwise no magnet a small one on the cell alone may be an artefact. atoms_near lists those within 3.6 Å of the guest, by their x, y and z from it in Å. band is at the one k-point, and gives each image's distance of the guest from its start in Å, and its energy in eV. Of the other bands, an unfinished one was usually stopped as too high, so its top is no saddle, and one to no well ends under 0.05 eV below its top. band's_warnings are the program's own codes. estimated_change_at_a_relaxed_volume_eV comes from the pressures and the bulk modulus, and isn't included in any value.", "lab_check": "This missed its check. In 14 cases in glasses of metals alone, changes between guests in the main method's mean activation over the host's own atom were set against those in measured activation energies of diffusion (Hahn et al., 1987; Dörner and Mehrer, 1991; Sharma et al., 1994; Faupel et al., 2003). They were off by a mean of 0.28 eV, or 99% of their measured size, and 3 of the 6 over 0.3 eV had the right sign. No barrier, binding, substitution energy or vacancy's energy was checked by itself.", "known_errors": "Sites differ, and one guest's barriers in one host scatter by a median 60% of their mean. A missed path leaves a barrier too high. Twice as many bowed paths from another seed moved 48 barriers by a mean of 0.000 eV (0.0% of their mean size). Going from the one k-point to the mesh moved 1309 barriers of voids and vacancies by a mean of 0.05 eV (5% of their mean size), and a 3×3×3 mesh then moved 16 voids' barriers by a mean of 0.02 eV (1% of their mean size). VASP's r²SCAN, on the same structures, differed from 23 barriers by a mean of 0.005 eV (0.5% of their mean size). The test of a top's order left 13 voids' barriers unchanged, 12 of them in metallic glasses. Three more, in trial cells of nitrides, gave no comparison, as the repeat found a lower start. No larger cell was tried.", "the_host": {"cells": "3 periodic cells with no surface, chosen from four or five for a low energy and no strong Bragg peak, though so small a cell can be partly ordered or demixed. Learned potentials quenched them from the melt (NEP89, under 1 GPa, at about 100 K/ps; PET-MAD-S 1.6 at about 60 K/ps). The learned PET-MAD-S 1.6 annealed each briefly and kept whichever of 460 or more local disturbances, swaps of unlike atoms among them, lowered it, and r²SCAN relaxed it to about zero stress. Such a glass can still settle further, and a deposited film can be more porous, less pure or crystalline.", "atoms_in_a_cell": {"Ru": 70, "Ta": 30}, "in_r²SCAN_without_spin": {"density_g_cm3": 13.65, "one_cell's_rough_bulk_modulus_GPa": 280, "states_at_the_Fermi_level_per_eV_and_atom": 0.82, "mean_Bader_charges_e": {"Ru": -0.55, "Ta": 1.28}}}, "over_the_hops": {"on_Ru_sites": {"substitution_energy_eV": {"count": 4, "mean": {"r²SCAN": -0.38, "PBEsol": -0.34, "RPBE": -0.32}, "r²SCAN's_range": [-0.61, -0.23], "r²SCAN's_standard_error": 0.08, "methods'_agreement_beyond_0.05_eV": {"on_each_member's_sign": {"agree": 4, "disagree": 0}, "on_each_pair's_order": {"agree": 4, "disagree": 0, "too_close_to_tell": 2}}}, "binding_to_the_vacancy_eV": {"count": 4, "mean": {"r²SCAN": 0.1, "PBEsol": 0.1, "RPBE": 0.09}, "r²SCAN's_range": [-0.08, 0.33], "r²SCAN's_standard_error": 0.09, "methods'_agreement_beyond_0.05_eV": {"on_each_member's_sign": {"agree": 3, "disagree": 0, "too_close_to_tell": 1}, "on_each_pair's_order": {"agree": 6, "disagree": 0}}}, "barrier_eV": {"count": 4, "mean": {"r²SCAN": 0.28, "PBEsol": 0.24, "RPBE": 0.24}, "r²SCAN's_range": [0.06, 0.55], "r²SCAN's_standard_error": 0.12, "methods'_agreement_beyond_0.05_eV": {"on_each_member's_sign": {"agree": 3, "disagree": 0, "too_close_to_tell": 1}, "on_each_pair's_order": {"agree": 6, "disagree": 0}}}, "activation_over_the_host's_own_atom_eV": {"count": 4, "mean": {"r²SCAN": -0.3, "PBEsol": -0.25, "RPBE": -0.25}, "r²SCAN's_range": [-0.61, -0.1], "r²SCAN's_standard_error": 0.12, "methods'_agreement_beyond_0.05_eV": {"on_each_member's_sign": {"agree": 3, "disagree": 1}, "on_each_pair's_order": {"agree": 6, "disagree": 0}}}}}, "hops": [{"hop": 1, "cell": 1, "between_sites_of": "Ru", "barrier_eV": {"r²SCAN": 0.06, "PBEsol": 0.04, "RPBE": 0.02}, "end_over_start_eV": {"r²SCAN": -1.12, "PBEsol": -1.17, "RPBE": -1.11}, "substitution_energy_eV": {"r²SCAN": -0.34, "PBEsol": -0.27, "RPBE": -0.28}, "binding_to_the_vacancy_eV": {"r²SCAN": 0.11, "PBEsol": 0.13, "RPBE": 0.1}, "activation_over_the_host's_own_atom_eV": {"r²SCAN": -0.15, "PBEsol": -0.21, "RPBE": -0.16}, "barrier_of_the_host's_own_atom_eV": {"r²SCAN": 0.1, "PBEsol": 0.12, "RPBE": 0.08}, "vacancy's_formation_energy_with_no_guest_eV": {"r²SCAN": 2.26, "PBEsol": 2.39, "RPBE": 2.13}, "log10_of_the_hop's_rate_per_s": {"100 °C": {"r²SCAN": 12.1, "PBEsol": 12.4, "RPBE": 12.7, "spread": 0.6}, "400 °C": {"r²SCAN": 12.7, "PBEsol": 12.9, "RPBE": 13.0, "spread": 0.3}}, "in_r²SCAN": {"with_no_vacancy": {"distance_from_the_site_Å": 0.2, "neighbours": {"Ru": {"count": 7, "shortest_Å": 2.32, "mean_Å": 2.66}, "Ta": {"count": 5, "shortest_Å": 2.83, "mean_Å": 2.96}}, "charge_e": 0.92, "volume_Å³": 10.1, "moment_μB": 0.0}, "at_the_start": {"neighbours": {"Ru": {"count": 7, "shortest_Å": 2.23, "mean_Å": 2.83}, "Ta": {"count": 5, "shortest_Å": 2.84, "mean_Å": 2.95}}, "charge_e": 0.84, "volume_Å³": 11.5, "moment_μB": 0.7, "cell's_moment_μB": 0.6, "moment's_size_in_each_method_μB": {"r²SCAN": 0.7, "PBEsol": 0.0, "RPBE": 0.0}, "atoms_near": "Ru 2.21 -0.22 0.21; Ru -1.57 1.45 0.87; Ru -2.54 -0.02 -1.07; Ta -0.64 -0.87 -2.62; Ru -0.75 2.01 -1.86; Ta 1.19 2.62 -0.34; Ta 0.15 -2.89 -0.35; Ta -2.22 -1.38 1.41; Ru 2.07 0.84 -2.14; Ta 1.58 1.40 2.30; Ru 1.76 -1.76 -1.96; Ru -0.86 0.68 3.24"}, "at_the_top": {"neighbours": {"Ru": {"count": 7, "shortest_Å": 2.25, "mean_Å": 2.94}, "Ta": {"count": 5, "shortest_Å": 2.76, "mean_Å": 3.02}}, "charge_e": 0.9, "volume_Å³": 12.0, "moment_μB": 0.8, "cell's_moment_μB": 0.5, "moment's_size_in_each_method_μB": {"r²SCAN": 0.8, "PBEsol": 0.0, "RPBE": 0.0}, "atoms_near": "Ru 2.21 0.18 -0.38; Ru -1.71 1.72 0.23; Ta -2.38 -1.09 0.88; Ru -0.86 1.00 2.58; Ta -0.16 -2.75 -0.98; Ta 1.70 1.75 1.85; Ru -2.64 0.20 -1.59; Ta 1.08 2.82 -0.89; Ta -0.71 -0.55 -3.10; Ru 2.27 -2.30 0.16; Ru 1.63 -1.54 -2.43; Ru -0.84 2.23 -2.44; Ru -0.45 -3.14 1.33; Ru 1.85 1.07 -2.72"}, "moving_most_across_the_top": "the guest", "at_the_end": {"neighbours": {"Ru": {"count": 8, "shortest_Å": 2.3, "mean_Å": 2.65}, "Ta": {"count": 4, "shortest_Å": 2.85, "mean_Å": 2.95}}, "charge_e": 0.98, "volume_Å³": 9.9, "moment_μB": 0.0}, "jump_Å": 2.35, "neighbours_left_behind": 6, "other_atoms_that_moved_over_1_Å": [], "band": [[0.0, 0.0], [0.2, 0.05], [0.7, 0.09], [1.4, -0.29], [2.0, -0.93], [2.3, -1.16], [2.4, -1.18]], "moved_with_spin": true, "rise_in_the_cell's_pressure_from_start_to_top_GPa": -0.05, "estimated_change_at_a_relaxed_volume_eV": {"barrier": 0.0}}}, {"hop": 2, "cell": 1, "between_sites_of": "Ru", "barrier_eV": {"r²SCAN": 0.55, "PBEsol": 0.55, "RPBE": 0.54}, "end_over_start_eV": {"r²SCAN": -0.15, "PBEsol": -0.28, "RPBE": -0.16}, "substitution_energy_eV": {"r²SCAN": -0.23, "PBEsol": -0.24, "RPBE": -0.22}, "binding_to_the_vacancy_eV": {"r²SCAN": -0.08, "PBEsol": -0.09, "RPBE": -0.08}, "activation_over_the_host's_own_atom_eV": {"r²SCAN": -0.1, "PBEsol": 0.06, "RPBE": 0.02}, "barrier_of_the_host's_own_atom_eV": {"r²SCAN": 0.73, "PBEsol": 0.59, "RPBE": 0.6}, "vacancy's_formation_energy_with_no_guest_eV": {"r²SCAN": 1.23, "PBEsol": 1.34, "RPBE": 1.17}, "log10_of_the_hop's_rate_per_s": {"100 °C": {"r²SCAN": 5.5, "PBEsol": 5.5, "RPBE": 5.5, "spread": 0.0}, "400 °C": {"r²SCAN": 9.1, "PBEsol": 9.0, "RPBE": 9.1, "spread": 0.1}}, "in_r²SCAN": {"with_no_vacancy": {"distance_from_the_site_Å": 0.1, "neighbours": {"Ru": {"count": 9, "shortest_Å": 2.47, "mean_Å": 2.8}, "Ta": {"count": 4, "shortest_Å": 2.62, "mean_Å": 2.92}}, "charge_e": 0.94, "volume_Å³": 10.1, "moment_μB": 0.0}, "at_the_start": {"neighbours": {"Ru": {"count": 8, "shortest_Å": 2.51, "mean_Å": 2.81}, "Ta": {"count": 4, "shortest_Å": 2.64, "mean_Å": 2.92}}, "charge_e": 0.96, "volume_Å³": 11.0, "moment_μB": 0.7, "cell's_moment_μB": 0.6, "moment's_size_in_each_method_μB": {"r²SCAN": 0.7, "PBEsol": 0.0, "RPBE": 0.0}, "atoms_near": "Ru -0.99 1.78 1.46; Ru 1.93 -1.48 0.89; Ta -2.11 -1.06 -1.17; Ta 1.59 1.64 1.45; Ru 1.75 -1.14 -1.78; Ru -0.61 0.42 -2.65; Ru -2.18 -0.66 1.59; Ru 0.17 -2.84 -0.71; Ta -0.36 -2.42 1.91; Ru 0.20 -0.17 3.09; Ru 3.02 0.66 -0.39; Ta 1.59 1.59 -2.35"}, "at_the_top": {"neighbours": {"Ru": {"count": 8, "shortest_Å": 2.42, "mean_Å": 2.99}, "Ta": {"count": 4, "shortest_Å": 2.72, "mean_Å": 2.94}}, "charge_e": 0.97, "volume_Å³": 12.0, "moment_μB": 1.6, "cell's_moment_μB": 1.7, "moment's_size_in_each_method_μB": {"r²SCAN": 1.5, "PBEsol": 0.0, "RPBE": 0.9}, "atoms_near": "Ru -0.66 0.89 2.15; Ru -0.33 -0.29 -2.52; Ta 1.86 0.40 1.95; Ta -1.83 -1.86 -1.15; Ru -1.70 -1.71 1.66; Ru -2.80 0.46 0.75; Ru 1.96 -1.75 -1.58; Ta -2.33 1.33 -1.53; Ta 1.89 0.89 -2.28; Ru 3.31 0.09 -0.28; Ru -0.08 3.13 -1.13; Ru 0.36 -3.29 -0.33; Ru 2.54 -2.19 0.87; Ru -1.81 2.91 0.68; Ru 0.68 3.11 1.48"}, "moving_most_across_the_top": "the guest", "at_the_end": {"neighbours": {"Ru": {"count": 8, "shortest_Å": 2.46, "mean_Å": 2.78}, "Ta": {"count": 4, "shortest_Å": 2.71, "mean_Å": 2.84}}, "charge_e": 0.93, "volume_Å³": 10.7, "moment_μB": 0.8, "cell's_moment_μB": 0.9, "moment's_size_in_each_method_μB": {"r²SCAN": 0.8, "PBEsol": 0.0, "RPBE": 0.0}}, "jump_Å": 1.82, "neighbours_left_behind": 6, "other_atoms_that_moved_over_1_Å": ["Ru 1.0"], "band": [[0.0, 0.0], [0.1, 0.12], [0.1, 0.27], [0.2, 0.34], [0.3, 0.3], [0.9, 0.52], [1.6, 0.17], [1.8, -0.07], [2.0, -0.18], [1.9, -0.19], [1.8, -0.29]], "moved_with_spin": true, "rise_in_the_cell's_pressure_from_start_to_top_GPa": 0.02, "estimated_change_at_a_relaxed_volume_eV": {"barrier": 0.0}}}, {"hop": 3, "cell": 2, "between_sites_of": "Ru", "barrier_eV": {"r²SCAN": 0.39, "PBEsol": 0.29, "RPBE": 0.3}, "end_over_start_eV": {"r²SCAN": -0.51, "PBEsol": -0.64, "RPBE": -0.55}, "substitution_energy_eV": {"r²SCAN": -0.61, "PBEsol": -0.54, "RPBE": -0.53}, "binding_to_the_vacancy_eV": {"r²SCAN": 0.03, "PBEsol": 0.04, "RPBE": 0.04}, "activation_over_the_host's_own_atom_eV": {"r²SCAN": -0.34, "PBEsol": -0.31, "RPBE": -0.31}, "barrier_of_the_host's_own_atom_eV": {"r²SCAN": 0.7, "PBEsol": 0.56, "RPBE": 0.57}, "vacancy's_formation_energy_with_no_guest_eV": {"r²SCAN": 2.41, "PBEsol": 2.62, "RPBE": 2.3}, "log10_of_the_hop's_rate_per_s": {"100 °C": {"r²SCAN": 7.6, "PBEsol": 9.0, "RPBE": 8.8, "spread": 1.4}, "400 °C": {"r²SCAN": 10.2, "PBEsol": 11.0, "RPBE": 10.9, "spread": 0.8}}, "in_r²SCAN": {"with_no_vacancy": {"distance_from_the_site_Å": 0.1, "neighbours": {"Ru": {"count": 8, "shortest_Å": 2.41, "mean_Å": 2.54}, "Ta": {"count": 4, "shortest_Å": 2.78, "mean_Å": 3.14}}, "charge_e": 1.06, "volume_Å³": 9.1, "moment_μB": 0.0}, "at_the_start": {"neighbours": {"Ru": {"count": 7, "shortest_Å": 2.37, "mean_Å": 2.55}, "Ta": {"count": 4, "shortest_Å": 2.82, "mean_Å": 3.13}}, "charge_e": 1.05, "volume_Å³": 9.9, "moment_μB": 0.0, "atoms_near": "Ru -1.64 -0.48 1.65; Ru 1.11 -1.06 1.91; Ru -1.08 -1.62 -1.51; Ru -0.51 2.10 1.21; Ru 2.57 0.00 -0.20; Ru 1.08 -0.37 -2.36; Ta 1.19 2.28 -1.14; Ru 1.42 -2.43 -0.49; Ta -1.32 1.06 -2.73; Ta -0.95 -3.01 0.74; Ta 2.10 1.54 1.97; Ru -1.28 3.05 -1.02"}, "at_the_top": {"neighbours": {"Ru": {"count": 8, "shortest_Å": 2.35, "mean_Å": 2.73}, "Ta": {"count": 4, "shortest_Å": 2.76, "mean_Å": 3.14}}, "charge_e": 1.03, "volume_Å³": 10.5, "moment_μB": 0.0, "atoms_near": "Ru -0.10 -1.93 -1.33; Ru -0.89 -0.53 2.14; Ru 0.61 1.81 1.55; Ru 1.65 -0.93 1.72; Ta -0.39 0.82 -2.61; Ru -0.32 2.74 -0.77; Ru 1.95 -0.64 -2.05; Ta 2.11 1.97 -0.81; Ru -2.10 2.09 0.92; Ru -2.38 -2.12 0.51; Ta -0.10 -3.16 1.01; Ta -2.60 -1.36 -1.84; Ru 3.52 -0.25 0.00; Ru 2.37 -2.66 -0.17"}, "moving_most_across_the_top": "the guest", "at_the_end": {"neighbours": {"Ru": {"count": 7, "shortest_Å": 2.47, "mean_Å": 2.67}, "Ta": {"count": 5, "shortest_Å": 2.85, "mean_Å": 3.16}}, "charge_e": 0.97, "volume_Å³": 10.9, "moment_μB": 0.0}, "jump_Å": 2.11, "neighbours_left_behind": 6, "other_atoms_that_moved_over_1_Å": [], "band": [[0.0, 0.0], [0.3, 0.04], [0.6, 0.2], [1.0, 0.38], [1.4, 0.26], [1.9, -0.02], [2.1, -0.25], [2.2, -0.47], [2.2, -0.56], [2.1, -0.48], [2.1, -0.49]], "band's_warnings": ["neb_end_point"], "moved_with_spin": true, "rise_in_the_cell's_pressure_from_start_to_top_GPa": -0.07, "estimated_change_at_a_relaxed_volume_eV": {"barrier": 0.0}}}, {"hop": 4, "cell": 3, "between_sites_of": "Ru", "barrier_eV": {"r²SCAN": 0.11, "PBEsol": 0.09, "RPBE": 0.09}, "end_over_start_eV": {"r²SCAN": -0.19, "PBEsol": -0.26, "RPBE": -0.2}, "substitution_energy_eV": {"r²SCAN": -0.33, "PBEsol": -0.3, "RPBE": -0.27}, "binding_to_the_vacancy_eV": {"r²SCAN": 0.33, "PBEsol": 0.31, "RPBE": 0.3}, "activation_over_the_host's_own_atom_eV": {"r²SCAN": -0.61, "PBEsol": -0.55, "RPBE": -0.55}, "barrier_of_the_host's_own_atom_eV": {"r²SCAN": 0.39, "PBEsol": 0.33, "RPBE": 0.33}, "vacancy's_formation_energy_with_no_guest_eV": {"r²SCAN": 1.48, "PBEsol": 1.52, "RPBE": 1.36}, "log10_of_the_hop's_rate_per_s": {"100 °C": {"r²SCAN": 11.4, "PBEsol": 11.7, "RPBE": 11.7, "spread": 0.3}, "400 °C": {"r²SCAN": 12.3, "PBEsol": 12.5, "RPBE": 12.5, "spread": 0.2}}, "in_r²SCAN": {"with_no_vacancy": {"distance_from_the_site_Å": 0.2, "neighbours": {"Ru": {"count": 6, "shortest_Å": 2.37, "mean_Å": 2.55}, "Ta": {"count": 5, "shortest_Å": 2.56, "mean_Å": 2.84}}, "charge_e": 0.85, "volume_Å³": 9.7, "moment_μB": 0.0}, "at_the_start": {"neighbours": {"Ru": {"count": 5, "shortest_Å": 2.32, "mean_Å": 2.58}, "Ta": {"count": 6, "shortest_Å": 2.59, "mean_Å": 3.01}}, "charge_e": 0.83, "volume_Å³": 10.5, "moment_μB": 0.0, "atoms_near": "Ru -0.84 1.80 1.19; Ru -1.59 -1.34 -1.14; Ru 0.68 -2.38 0.01; Ru 2.47 -0.20 0.23; Ta 0.95 0.11 2.40; Ta -0.57 1.33 -2.26; Ta 1.42 -1.37 -2.28; Ta -2.82 1.17 -0.33; Ta 1.34 2.87 -0.17; Ru 2.00 1.20 -2.24; Ru -0.16 -2.49 2.47; Ta -2.64 -0.22 2.35"}, "at_the_top": {"neighbours": {"Ru": {"count": 5, "shortest_Å": 2.26, "mean_Å": 2.54}, "Ta": {"count": 6, "shortest_Å": 2.58, "mean_Å": 3.11}}, "charge_e": 0.9, "volume_Å³": 10.7, "moment_μB": 0.0, "atoms_near": "Ru -1.20 -0.96 -1.65; Ru -0.51 2.14 0.91; Ru 1.09 -2.16 -0.41; Ta 1.38 0.68 2.07; Ru 2.72 0.22 -0.13; Ru 0.21 -1.96 2.05; Ta -0.15 1.71 -2.42; Ta -2.47 1.62 -0.63; Ta 1.74 -0.87 -2.56; Ta -2.36 0.31 2.18"}, "moving_most_across_the_top": "the guest", "at_the_end": {"neighbours": {"Ru": {"count": 6, "shortest_Å": 2.26, "mean_Å": 2.63}, "Ta": {"count": 6, "shortest_Å": 2.75, "mean_Å": 3.11}}, "charge_e": 0.86, "volume_Å³": 10.7, "moment_μB": 0.0}, "jump_Å": 1.96, "neighbours_left_behind": 4, "other_atoms_that_moved_over_1_Å": [], "band": [[0.0, 0.0], [0.3, 0.06], [0.7, 0.16], [1.1, 0.1], [1.5, -0.06], [1.8, -0.17], [2.0, -0.22]], "moved_with_spin": true, "rise_in_the_cell's_pressure_from_start_to_top_GPa": -0.05, "estimated_change_at_a_relaxed_volume_eV": {"barrier": 0.0}}}], "run_times": ["r²SCAN relaxations and elastic bands in our DFT code, for a hop into a vacancy, 3 runs (99 atoms): 30 to 74 s each on one H200.", "searches for lower electronic states, and single points in r²SCAN, PBEsol and RPBE, in our DFT code, 6 runs (99 to 100 atoms): 44 to 164 s each on one H200.", "a search for paths on the learned potential PET-MAD-S 1.6, 4 runs (99 atoms): 470 to 760 s each on 4 vCPUs (AMD EPYC).", "r²SCAN relaxations and elastic bands in our DFT code, for a hop into a vacancy, 5 runs (99 atoms): 37 to 136 s each on one H100.", "searches for lower electronic states, and single points in r²SCAN, PBEsol and RPBE, in our DFT code, 9 runs (99 to 100 atoms): 38 to 138 s each on one H100.", "r²SCAN relaxations in our DFT code, of a guest on the host's site, 4 runs (100 atoms): 503 to 991 s each on 8 vCPUs (AMD EPYC 9755).", "r²SCAN relaxation of an element's crystal in our DFT code, 2 runs (1 to 2 atoms): 10 to 12 s each on 8 vCPUs (AMD EPYC).", "PBEsol relaxation of an element's crystal in our DFT code, 2 runs (1 to 2 atoms): 8 to 9 s each on 8 vCPUs (AMD EPYC).", "RPBE relaxation of an element's crystal in our DFT code, 2 runs (1 to 2 atoms): 8 s each on 8 vCPUs (AMD EPYC)."]}